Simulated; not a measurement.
{"formula": "LiAlO2", "space_group": "P4_12_12", "property": "effective masses", "method": {"name": "r²SCAN without spin–orbit coupling or phonons, as the bare bands' conductivity masses, averaged over each edge's carriers at 300 K", "program": "The DFT code and BoltzTraP2 26.3.1", "known_error": "We have no test on bands as narrow as its holes', whose masses depend strongly on the functional, and whose real carriers often hop as small polarons, while in our tests the electrons' masses of 12 semiconductors were 8% off HSE06's."}, "notes": ["A carrier's mass is the harmonic mean over directions.", "The distance to the next band is the least at one k-point, among the states within 0.1 eV of the edge.", "The remaining notes are on the crystal's structure and ground state.", "A real form can lie above another if it is made at high pressure or temperature. DFT can also misrank two forms, as r²SCAN puts rutile above anatase, and hcp Co above bcc.", "The gap in r²SCAN is typically 20 to 30% too narrow, by our tests."], "values": {"electron_mass_mₑ": 0.5, "electron_masses_by_direction_mₑ": {"in the ab plane": 0.49, "along c": 0.52}, "electron_density_of_states_mass_mₑ": 0.49, "effective_density_of_conduction_states_at_300_K_per_cm3": 8.6e+18, "conduction_bottom_at": "Γ", "distance_to_the_next_conduction_band_eV": 3.51, "hole_mass_mₑ": 3.3, "hole_masses_by_direction_mₑ": {"in the ab plane": 3.0, "along c": 4.2}, "hole_density_of_states_mass_mₑ": 3.0, "effective_density_of_valence_states_at_300_K_per_cm3": 1.3e+20, "valence_top_at": "Γ", "distance_to_the_next_valence_band_eV": 0.41}, "structure": {"cell": {"a": 5.161, "c": 6.244}, "sites": [["Li", "4a", 0.1864, 0.1864, 0], ["Al", "4a", 0.8245, 0.8245, 0], ["O", "8b", 0.1646, 0.792, 0.9786]], "relaxed_in": "r²SCAN", "starting_structure": "a measured one from the Crystallography Open Database"}, "ground_state": {"method": "r²SCAN", "program": "dft", "energy_above_hull_meV_per_atom": 11, "magnetic_order": "none"}, "notes_on_the_results": {"notes": ["The remaining notes are on the crystal's structure and ground state.", "The crystal lies 11 meV per atom above another structure of this formula, a measured one (COD 9009880) in space group R-3m."]}, "run_times": {"this_property": ["r²SCAN single point with band energies (16 atoms, 64 k-points, bands at 45 k-points): 11 s on 4 vCPUs (AMD EPYC).", "r²SCAN single point with band energies, 4 runs (16 atoms, 64 k-points): from 6 s (bands at 155 k-points) to 14 s (bands at 320 k-points) on 16 vCPUs (AMD EPYC), summing to 37 s.", "BoltzTraP2, band interpolation and Boltzmann transport (16 atoms, 5 bands, 289 irreducible k-points): 5 s on 4 vCPUs (Intel Xeon).", "Together these used 11 vCPU-minutes."]}}